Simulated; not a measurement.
{"formula": "BaRhO3", "space_group": "P6_3/mmc", "property": "optical response and colour of a metal", "method": {"name": "r²SCAN", "program": "dft", "known_error": "In our tests on 21 metals, its reflectance near 633 nm missed the measured one by 4 percentage points in the median, but by 19 to 28 in copper, TiN and AuAl₂, and in an earlier test by 38 in VN."}, "notes": ["The spectrum is that of independent particles, without local fields or spin–orbit coupling. The free electrons' damping isn't calculated, but taken as 0.1 eV. The transitions between bands are smeared by 0.1 eV, and their lifetimes, which would smooth peaks and dips, are left out.", "A reflectance is a flat surface's at normal incidence, and the colour is that of its mirror reflection in daylight. They and ε are means over polarisations. The film is free-standing and has that mean ε, and the sunlight is AM1.5G. The sphere is far smaller than the wavelength, and a value for a range is a mean over photon energy. The dip is the lowest clear local minimum from 390 to 750 nm, and its place is only rough.", "These are the figures of the magnetic order that is given, and can change much with that order. The plasma energy and colour can be far off if the moments are false.", "The lowest plasmon is taken as the first energy at which ε₁ rises through zero with an ε₂ under 2, or under 5 if that zero is sharp. The strongest peak of energy loss can lie far higher. Over 8 eV ε₁ often grazes zero, so the plasmon can be many eV wide, and another zero could have counted. Its energy hasn't been tested against measurement.", "The remaining notes are on the crystal's structure and ground state.", "A real form can lie above another if it is made at high pressure or temperature. DFT can also misrank two forms, as r²SCAN puts rutile above anatase, and hcp Co above bcc.", "Without a U, r²SCAN can turn an insulating oxide or halide with moments into a metal.", "r²SCAN can give a metal moments that are too large, or that the real one lacks, and can choose the wrong order."], "caution": "The crystal's structure or ground state is in some doubt; see the notes after the results.", "structure": {"cell": {"a": 5.747, "c": 9.636}, "sites": [["Ba", "2a", 0, 0, 0], ["Ba", "2c", "1/3", "2/3", 0.25], ["Rh", "4f", "1/3", "2/3", 0.6138], ["O", "6g", 0.5, 0, 0], ["O", "6h", 0.8177, 0.6354, 0.25]], "relaxed_in": "r²SCAN", "starting_structure": "a measured one from the Crystallography Open Database"}, "values": {"unscreened_plasma_energy_of_free_electrons_eV": 1.45, "least_unscreened_plasma_energy_over_polarisations_eV": 1.12, "polarisation_of_plasmon_and_onset": "along c", "lowest_plasmon_eV": 22.42, "interband_onset_eV": null, "reflectance_percent": {"450 nm": 19, "550 nm": 23, "633 nm": 21, "650 nm": 21}, "permittivity_at_633_nm": {"ε1": 6.3, "ε2": 2.5}, "dip_in_reflectance": {"wavelength_nm": 450, "reflectance_percent": 19}, "interband_ε2": {"0.5 eV": 11, "0.75 eV": 5.4, "1 eV": 2.8, "1.25 eV": 1.7, "1.5 eV": 1.9, "2 eV": 2.5, "3 eV": 2.7, "5 eV": 5.5}, "colour_CIELAB": {"L*": 54, "a*": -3, "b*": 4, "C*": 5}, "sunlight_absorbed_by_an_opaque_piece_percent": 78, "daylight_through_a_10_nm_film_percent": 67, "width_of_hyperbolic_range_eV": 0.0, "absorption_of_a_small_sphere_in_water_um2_per_um3": {"400 to 700 nm": 7.3, "700 to 1350 nm": 5.5}, "mean_interband_ε2_from_800_to_2500_nm": 3.8}, "ground_state": {"method": "r²SCAN", "program": "dft", "energy_above_hull_meV_per_atom": 15, "magnetic_order": "ferromagnetic"}, "notes_on_the_results": {"notes": ["The DFT code found the electrons' ground state again for the spectrum, with its own PAW datasets, at the structure that an earlier build had relaxed. The spectrum's ε₁ includes, at each photon energy, the part from the empty bands above those that are summed, and from the atoms' cores where their datasets allow that.", "The free electrons' plasma energy is 1.45 eV (1.1 across c and 1.9 along c). The plasmon is given for light polarised along c, where the crystal conducts best. That polarisation's ε₁ first rises through zero at 1.04 eV, but with an ε₂ of 3.7 that is too damped to count as a plasmon. With such a loss a zero counts only if its width is under a fifth of its energy, and this one's width is 0.47 eV. The lowest zero that is sharp, or has little loss, is the plasmon at 22.42 eV.", "Up to 8 eV, the mean ε₂ of the transitions between bands has local peaks of 3.5 at 2.4 eV, 8.5 at 3.8 eV, 6.7 at 4.6 eV and 5.8 at 6.2 eV. For light polarised along c, the ε₂ of the transitions between bands is already over 1 at 0.3 eV, the lowest energy that is looked at, so no onset is given. A clear window, in which it stays under 1 just above the plasmon, is looked for only where the plasmon lies under 5 eV.", "Between 0.5 and 5 eV, a small sphere of it in water absorbs with its most prominent peak at 3.96 eV, where its cross-section for each volume is 36 μm² per μm³ and ε is 1.8 + 5.9i for the polarisation that absorbs most. The sphere's plasmon needs ε₁ near −3.5 and a small ε₂.", "From 5.51 eV to 5.73 eV, ε₁ is negative for one polarisation and positive for another, and that is the widest of several such stretches. But to count as hyperbolic it has to be larger in size than ε₂ in both, and no such range is 0.05 eV wide. Within that stretch it comes nearest at 5.60 eV, where ε is 1.7 + 3.4i across c and −0.33 + 5.0i along c.", "ε₁ only grazes zero at the plasmon of 22.42 eV, so a small change in ε₁ would remove that crossing. At energies just above the plasmon it stays under 0.04, and it turns negative again at 22.59 eV. It then stays negative to the spectrum's end, at 24.00 eV.", "The remaining notes are on the crystal's structure and ground state.", "The crystal lies 15 meV per atom above another structure of this formula, one from our own calculations in space group Pnma.", "The Rh ions lie on a symmetry axis and, by a rough count from the net moment, may have their d level partly filled. Uniform strains that split it led to no clearly lower state, but no run started from a Jahn–Teller distortion that alternates from ion to ion. So r²SCAN could have missed a gap that needs such a distortion, or an order of the orbitals or charges.", "The ground state leaves out spin–orbit coupling, which is strong on Rh, and can change or remove the moments, and with them the order and any gap."]}, "run_times": {"this_property": ["r²SCAN single point with independent-particle optics (20 atoms, 500 k-points, 128 empty bands, k·p interpolation between the k-points, spin-polarised): 1.7 min on 16 vCPUs (Intel Xeon)."]}}